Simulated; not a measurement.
{"formula": "Rb2LiCrS4", "space_group": "Fddd", "property": "relaxed structure and formation energy", "method": {"name": "r²SCAN+rVV10", "program": "dft"}, "notes": ["A learned potential took the relaxation's first steps, and DFT finished it. No distortion of lower symmetry was looked for, except any that an order of spins or orbitals brings, so the crystal may be unstable against one.", "The hull is built from a list of measured and predicted phases of these elements, in the same method. Most of those were relaxed by a learned potential and then loosely by DFT, which in a few left the potential's cell as it was.", "In our tests the cohesive energies of 22 transition metals missed by 0.4 eV per atom on average, and a compound carries its elements' errors in proportion.", "The states at the Fermi level are averaged over about 0.1 eV.", "Our list of phases has no other structure of this formula, so none was compared.", "Without a U, r²SCAN+rVV10 can turn an insulating sulfide or selenide with moments into a metal, as r²SCAN did GaV₄S₈ in our tests, though most such metals had no gap in HSE06 either.", "r²SCAN+rVV10 can give a metal moments that are too large, or that the real one lacks, and can choose the wrong order."], "structure": {"origin_choice": 2, "cell": {"a": 5.665, "b": 12.78, "c": 23.276}, "sites": [["Rb", "16g", 0.125, 0.125, 0.3013], ["Li", "8a", 0.125, 0.125, 0.125], ["Cr", "8b", 0.125, 0.125, 0.625], ["S", "32h", 0.094, 0.2791, 0.8229]], "relaxed_in": "r²SCAN+rVV10", "before_relaxation": {"source": "a calculated one from the Alexandria database", "space_group": "Fddd", "origin_choice": 2, "cell": {"a": 5.726, "b": 13.324, "c": 23.867}, "sites": [["Rb", "16g", 0.125, 0.125, 0.3026], ["Li", "8a", 0.125, 0.125, 0.125], ["Cr", "8b", 0.125, 0.125, 0.625], ["S", "32h", 0.0919, 0.2822, 0.8239]]}}, "values": {"formation_energy_eV_per_atom": -1.126, "energy_above_hull_meV_per_atom": 89, "cohesive_energy_eV_per_atom": 3.54, "band_gap_eV": 0.0, "states_at_fermi_level_per_eV_per_atom": 0.49, "unenhanced_sommerfeld_coefficient_mJ_per_K2_per_mol_of_atoms": 1.16, "density_g_per_cm3": 2.82, "volume_Å3_per_atom": 26.33, "magnetic_order": "ferromagnetic", "kind_of_order_is_decided_in_this_method": true, "net_moment_μB_per_formula_unit": 1.0, "dimensions_of_bonding": 3, "is_polar": false, "nearest_neighbours_Å": {"Cr–S": 2.12, "Li–S": 2.35, "Rb–S": 3.35}, "neighbours": {"Rb": "8 S at 3.35 to 3.63 Å", "Li": "4 S at 2.35 Å [LiS₄ tetrahedron, angles 95 to 118°]", "Cr": "4 S at 2.12 Å [CrS₄ tetrahedron]", "S": "1 Cr at 2.12 Å, 1 Li at 2.35 Å and 4 Rb at 3.35 to 3.63 Å"}, "shortest_distances_of_other_pairs_Å": {"Li–Cr": 2.83, "Rb–Li": 3.89, "Rb–Cr": 3.89}, "lowest_mixture_of_other_formulas": [{"formula": "LiCrS2", "space_group": "P-3m1", "share_of_atoms": 0.357, "formation_energy_eV_per_atom": -1.31, "structure_is_from": "the Materials Project"}, {"formula": "Rb4CrS4", "space_group": "P-43n", "share_of_atoms": 0.321, "formation_energy_eV_per_atom": -1.259, "structure_is_by_analogy": true}, {"formula": "Rb2S3", "space_group": "Cmc2_1", "share_of_atoms": 0.268, "formation_energy_eV_per_atom": -0.976, "structure_is_from": "the Materials Project"}, {"formula": "Li2S", "space_group": "Fm-3m", "share_of_atoms": 0.054, "formation_energy_eV_per_atom": -1.511, "structure_is_from": "the Materials Project"}], "energy_above_that_mixture_meV_per_atom": 89}, "notes_on_the_results": {"notes": ["Through its 4 S, Li shares edges with 2 Cr. Through its 4 S, Cr shares edges with 2 Li. That count leaves out Rb.", "The formation energy is relative to bcc Rb, bcc Li, antiferromagnetic bcc Cr and orthorhombic S₈."], "on_the_method": {"known_error": "On compounds with a large volume per atom in our tests, it missed measured formation enthalpies by 0.06 eV per atom and volumes by 1.7% on average. Its competing phases and elements may have used any of our builds. Put on one zero, their energies agreed within 0.13 meV per atom in nine of ten, but about one magnetic run in fifty ended in another state."}}, "run_times": {"relaxation_and_ground_state": ["The learned potential PET-OMat, first guess at the structure, which DFT may not use (16 atoms): 8 s on 4 vCPUs (Intel Xeon).", "r²SCAN+rVV10 single point (16 atoms, 20 k-points, spin-polarised): 28 s on 4 vCPUs (Intel Xeon).", "r²SCAN+rVV10 single point, 16 runs: from 11 s (16 atoms, 160 k-points, light settings) to 3.0 min (32 atoms, 160 k-points, spin-polarised) on 16 vCPUs (Intel Xeon), summing to 15 min.", "r²SCAN+rVV10 relaxation (16 atoms, 120 k-points, spin-polarised, 6 steps): 21 s on 16 vCPUs (AMD EPYC).", "r²SCAN+rVV10 single point with band energies, 3 runs (16 atoms, 320 k-points, spin-polarised): from 38 s (bands at 7 k-points) to 85 s (bands at 130 k-points) on 16 vCPUs (Intel Xeon), summing to 2.9 min.", "Together these used 4.9 vCPU-hours."]}}